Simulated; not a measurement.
{"formula": "C10H12N2", "space_group": "P2_1/c", "property": "orbital make-up of the electronic states", "method": {"name": "r²SCAN+rVV10, with Löwdin's projections of the states", "program": "our DFT code", "known_error": "In our tests on 61 crystals, our DFT code and VASP agreed within 0.05 eV on a centre and 1 point on a share nine times in ten, but another choice of orbitals often changes a share by 10 to 60% of itself, and typically moves a centre by 0.1 eV, or by 0.3 for an early metal's d and 0.7 for a metal's p."}, "notes": ["Our DFT code projects the states on free atoms' orbitals, made orthogonal by Löwdin's method, and our own script averages over energy, so counts and shares are approximate.", "A shell's centre is the mean energy of the middle 80% of its filled states, over all its element's atoms, and its marks are the means around their 10% and 90% points. Its count includes its share of the bonds, so a formally empty shell has one too.", "Energies are from the valence-band top, and states are counted down to −12 eV. A shell may have gaps between its marks, so its centre is a mean and needn't be a level. Weight in a distant band can pull a mark far out, and the centre too.", "The shares of the highest filled and the lowest empty state are means over any states that are degenerate with them. Those within 0.3 eV can differ, since a flatter band nearby can outweigh that state.", "The rest of the states lies in shells that aren't named, such as most elements' outer s, or in no orbital, as between the atoms.", "The remaining notes are on the crystal's structure and ground state.", "In a crystal of molecules, the gap in r²SCAN+rVV10 was typically 35 to 45% narrower than by G₀W₀ in our tests."], "caution": "Some of these results are doubtful; see the notes after them.", "structure": {"cell": {"a": 4.99, "b": 7.231, "c": 11.174, "beta": 96.61}, "sites": [["C", "4e", 0.1362, 0.0794, 0.1491], ["C", "4e", 0.0974, 0.1068, 0.2719], ["C", "4e", 0.2984, 0.0108, 0.3417], ["C", "4e", 0.3613, 0.5314, 0.6478], ["C", "4e", 0.3512, 0.5124, 0.9748], ["H", "4e", 0.059, 0.6881, 0.1941], ["H", "4e", 0.0129, 0.1322, 0.0709], ["H", "4e", 0.2265, 0.0878, 0.5164], ["H", "4e", 0.2847, 0.6492, 1.002], ["H", "4e", 0.4631, 0.5847, 0.5751], ["H", "4e", 0.3844, 0.156, 0.7121], ["N", "4e", 0.4553, 0.572, 0.7643]], "relaxed_in": "r²SCAN+rVV10", "starting_structure": "a measured one from the Crystallography Open Database"}, "values": {"filled_shells": {"C 2p": {"electrons_per_atom": 2.9, "centre_eV": -4.94, "lower_mark_eV": -9.3, "upper_mark_eV": -0.7}, "H 1s": {"electrons_per_atom": 0.7, "centre_eV": -6.6, "lower_mark_eV": -10.4, "upper_mark_eV": -3.9}, "N 2p": {"electrons_per_atom": 3.5, "centre_eV": -6.25, "lower_mark_eV": -10.1, "upper_mark_eV": -1.4}}, "shares_within_0.3_eV_of_the_valence_band_top_percent": {"C 2p": 94, "H 1s": 4, "N 2p": 1, "the rest": 1}, "shares_within_0.3_eV_of_the_conduction_band_bottom_percent": {"C 2p": 62, "N 2p": 17, "H 1s": 7, "the rest": 14}, "shares_of_the_highest_filled_state_percent": {"C 2p": 93, "H 1s": 4, "N 2p": 1, "the rest": 1}, "shares_of_the_lowest_empty_state_percent": {"C 2p": 64, "N 2p": 16, "H 1s": 6, "the rest": 14}}, "ground_state": {"method": "r²SCAN+rVV10", "program": "our DFT code", "energy_above_hull_meV_per_atom": 151, "magnetic_order": "none"}, "notes_on_the_results": {"notes": ["What a shell has below the lowest energy that is counted, as in the 2s bands of N, O and F, is left out, so its count can be short. That limit may run through a band here, so the marks and centres of H 1s and N 2p may depend on it.", "The remaining notes are on the crystal's structure and ground state.", "Its volume ends 10% smaller than in the measured structure from which it began. The calculation leaves out thermal and zero-point expansion."]}, "run_times": {"this_property": ["Our DFT code, r²SCAN+rVV10 single point with density of states (48 atoms, 60 k-points, 440-point k-mesh for the density of states): 27 s on 16 vCPUs (AMD EPYC)."]}}